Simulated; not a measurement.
{"material": "amorphous Si₀.₆Sc₀.₄O₁.₈ on Si", "family": "amorphous insulators on silicon, germanium and other cubic channels", "design": {"channel": "Si", "host": "Si", "guest": "Sc", "share": 0.4, "nitrogen": 0}, "what": "one cell of amorphous Si₀.₆Sc₀.₄O₁.₈", "formula": "Sc16O72Si24", "method": "Quenched from the melt with the learned potential PET-MAD, which also gave the vibrations, and relaxed with its cell in r²SCAN (our DFT code). The gap with vibrations is from one snapshot, so its difference from the gap at rest is noisy. A gap is at Γ. It passes over one filled level for every 20 anions, and up to as many empty ones that are spread over fewer than ten atoms. The optical permittivity is from r²SCAN in VASP.", "check_against_measurements": {"summary": "This method failed its check, against internal photoemission from one group on 12 channels and photoemission from seven groups on silicon. Between channels, a change in the insulator's conduction edge over the channel's valence edge was 0.68 eV off (root mean square), where 0.5 was allowed and predicting no change gives 0.70. A change of insulator was 0.69 eV off for electrons, against 0.64, and 0.87 for holes, against 0.92. Without silica, both were about twice as far off as predicting no change. Against internal photoemission, the conduction edges of insulators other than silica lay 0.5 eV too low on silicon, on average, and 0.5 eV too high on germanium. Barriers for holes were 0.7 eV too high on average, and Al₂O₃'s and HfO₂'s on silicon 0.9 to 2.3 eV too high. Nine of the alloy channels weren't compared, SiGe among them. The channel's gap, which the barrier for electrons subtracts, is unchecked, as are the density, the permittivity and the bonds.", "properties": {}}, "caveats": ["By our own rule, a cell is partly crystallised if its cations' strongest Bragg peak is over half a perfect crystal's. Glassy ones have 0.15 to 0.4 of it, and some lie between.", "The hybrid's gaps of these glasses can miss those of real films by about 2 eV either way. Silica's is 9.9 eV against a measured 8.9 (Afanas'ev and Stesmans, 2000)."], "quench_ps": 14.4, "partly_crystallised": false, "density_g_cm3": 2.783, "optical_permittivity_zz": 2.813, "gap_ev": {"r2scan": 4.95, "hse06": 6.177, "dielectric_dependent_pbe0": 7.785, "dielectric_dependent_pbe0_with_vibrations": 7.606}, "cations": {"Sc": {"anions_around": 5.875, "median_bond_angstrom": 2.119}, "Si": {"anions_around": 4.042, "median_bond_angstrom": 1.625}}, "largest_force_left_ev_angstrom": 0.053, "structure_from_learned_potential": {"lattice_angstrom": [[11.539, 0.0, 0.0], [0.0, 11.539, 0.0], [0.0, 0.0, 11.539]], "sites_fractional": [["O", 0.8665, 0.8556, 0.8204], ["O", 0.6921, 0.5866, 0.1303], ["O", 0.0795, 0.0409, 0.8351], ["Si", 0.9309, 0.7066, 0.2309], ["Sc", 0.2499, 0.3771, 0.4219], ["O", 0.32, 0.1908, 0.4539], ["O", 0.2882, 0.3097, 0.2553], ["Si", 0.4482, 0.6586, 0.8836], ["Sc", 0.3827, 0.1524, 0.2958], ["O", 0.1265, 0.4083, 0.0909], ["Sc", 0.7728, 0.4242, 0.5761], ["O", 0.5454, 0.4446, 0.2461], ["O", 0.9685, 0.629, 0.7771], ["Sc", 0.7894, 0.9539, 0.4796], ["Sc", 0.7809, 0.8991, 0.1481], ["Sc", 0.7919, 0.0174, 0.8664], ["Si", 0.1121, 0.9147, 0.778], ["O", 0.9502, 0.4699, 0.5252], ["Si", 0.2991, 0.8657, 0.627], ["O", 0.4408, 0.132, 0.8897], ["O", 0.825, 0.1823, 0.8406], ["O", 0.1278, 0.3281, 0.5311], ["Si", 0.8654, 0.3076, 0.2209], ["Si", 0.1078, 0.1572, 0.9039], ["O", 0.3279, 0.7816, 0.3505], ["O", 0.6003, 0.8426, 0.1653], ["O", 0.3207, 0.2038, 0.6896], ["Sc", 0.529, 0.4929, 0.4433], ["O", 0.3372, 0.5248, 0.3565], ["O", 0.3936, 0.3763, 0.5339], ["O", 0.5093, 0.7587, 0.9596], ["O", 0.954, 0.9562, 0.4182], ["O", 0.7529, 0.2453, 0.2828], ["O", 0.459, 0.9598, 0.0308], ["O", 0.4387, 0.8504, 0.6088], ["Si", 0.6818, 0.1322, 0.3307], ["Si", 0.4308, 0.7073, 0.6329], ["O", 0.8757, 0.0356, 0.0258], ["O", 0.3751, 0.3853, 0.0418], ["O", 0.5172, 0.5397, 0.9193], ["O", 0.9893, 0.5855, 0.1714], ["Sc", 0.5246, 0.8241, 0.3273], ["O", 0.0801, 0.6016, 0.9674], ["O", 0.0274, 0.8917, 0.6678], ["O", 0.5986, 0.3659, 0.9956], ["O", 0.7928, 0.365, 0.1165], ["Si", 0.3588, 0.2222, 0.8218], ["Si", 0.288, 0.9136, 0.3785], ["O", 0.838, 0.7934, 0.5706], ["O", 0.1044, 0.8047, 0.8626], ["Si", 0.976, 0.4994, 0.3875], ["O", 0.5123, 0.178, 0.5898], ["O", 0.5865, 0.6563, 0.3262], ["O", 0.0271, 0.2647, 0.8766], ["O", 0.2817, 0.7222, 0.6485], ["Sc", 0.7323, 0.4873, 0.0025], ["Sc", 0.9492, 0.7344, 0.931], ["O", 0.216, 0.5996, 0.1629], ["Sc", 0.6198, 0.2944, 0.1561], ["O", 0.6846, 0.9176, 0.9798], ["O", 0.36, 0.1442, 0.1133], ["Si", 0.3868, 0.239, 0.5682], ["O", 0.4708, 0.6257, 0.5333], ["O", 0.9503, 0.2054, 0.1805], ["O", 0.2458, 0.9222, 0.5122], ["O", 0.4569, 0.6197, 0.1454], ["O", 0.5856, 0.1505, 0.0698], ["O", 0.0981, 0.1272, 0.044], ["O", 0.2379, 0.2144, 0.9009], ["O", 0.2455, 0.9336, 0.7355], ["Si", 0.4748, 0.4092, 0.9442], ["Si", 0.577, 0.5834, 0.2055], ["Si", 0.638, 0.2291, 0.5558], ["Si", 0.562, 0.8654, 0.0297], ["O", 0.9087, 0.7744, 0.098], ["O", 0.9045, 0.617, 0.3583], ["Sc", 0.7498, 0.6986, 0.4345], ["Si", 0.0503, 0.4038, 0.6164], ["O", 0.6263, 0.3426, 0.4748], ["Sc", 0.2161, 0.648, 0.3271], ["O", 0.65, 0.8512, 0.4362], ["Sc", 0.2357, 0.2774, 0.0918], ["O", 0.8034, 0.6213, 0.9166], ["O", 0.1259, 0.4857, 0.699], ["O", 0.7387, 0.0164, 0.2828], ["Sc", 0.1565, 0.6231, 0.8042], ["Si", 0.8859, 0.8717, 0.6787], ["O", 0.7234, 0.2718, 0.653], ["Si", 0.9035, 0.2925, 0.8134], ["O", 0.3122, 0.6345, 0.8831], ["O", 0.8169, 0.7828, 0.2813], ["O", 0.0495, 0.7778, 0.2887], ["O", 0.7654, 0.5351, 0.7009], ["O", 0.9276, 0.3889, 0.3139], ["O", 0.6971, 0.1229, 0.4721], ["O", 0.4225, 0.3474, 0.8293], ["Si", 0.4641, 0.0989, 0.0267], ["O", 0.8602, 0.4189, 0.8682], ["O", 0.5529, 0.1769, 0.2958], ["O", 0.9443, 0.3306, 0.6822], ["Si", 0.1017, 0.5463, 0.0936], ["Si", 0.8546, 0.5533, 0.8027], ["Sc", 0.3594, 0.4887, 0.1875], ["O", 0.9878, 0.9804, 0.1972], ["O", 0.1742, 0.963, 0.3122], ["O", 0.8114, 0.9911, 0.66], ["Si", 0.9748, 0.0876, 0.1091], ["O", 0.6979, 0.5445, 0.4782], ["O", 0.4043, 0.9814, 0.3385], ["O", 0.1145, 0.5139, 0.3802], ["O", 0.4933, 0.6819, 0.7529], ["Si", 0.0382, 0.9208, 0.3155]]}, "structure_after_r2scan": {"lattice_angstrom": [[11.287, -0.147, -0.074], [-0.147, 11.545, -0.176], [-0.074, -0.176, 11.658]], "sites_fractional": [["O", 0.8643, 0.8556, 0.8173], ["O", 0.7035, 0.5834, 0.1409], ["O", 0.0724, 0.0386, 0.8358], ["Si", 0.9307, 0.7082, 0.2308], ["Sc", 0.2446, 0.3761, 0.4165], ["O", 0.3098, 0.1897, 0.447], ["O", 0.2847, 0.3059, 0.2518], ["Si", 0.448, 0.6483, 0.8789], ["Sc", 0.3739, 0.1494, 0.2899], ["O", 0.1453, 0.4223, 0.0918], ["Sc", 0.7655, 0.4284, 0.5751], ["O", 0.5482, 0.4421, 0.2461], ["O", 0.9631, 0.6286, 0.7778], ["Sc", 0.7919, 0.9591, 0.4823], ["Sc", 0.7804, 0.897, 0.1487], ["Sc", 0.7915, 0.0155, 0.8694], ["Si", 0.1144, 0.9136, 0.7807], ["O", 0.9471, 0.477, 0.5309], ["Si", 0.3109, 0.8711, 0.6377], ["O", 0.425, 0.1134, 0.8833], ["O", 0.8128, 0.1804, 0.8364], ["O", 0.1199, 0.3294, 0.5246], ["Si", 0.8718, 0.3044, 0.2282], ["Si", 0.1013, 0.1597, 0.9004], ["O", 0.3352, 0.7871, 0.3621], ["O", 0.5995, 0.8377, 0.1594], ["O", 0.3129, 0.2026, 0.6852], ["Sc", 0.5238, 0.4937, 0.439], ["O", 0.3395, 0.522, 0.3499], ["O", 0.3859, 0.376, 0.5335], ["O", 0.5088, 0.7542, 0.9523], ["O", 0.9559, 0.9622, 0.4152], ["O", 0.7548, 0.2431, 0.2842], ["O", 0.4546, 0.9537, 0.0306], ["O", 0.4531, 0.8511, 0.6319], ["Si", 0.6771, 0.1313, 0.3274], ["Si", 0.4329, 0.7065, 0.6339], ["O", 0.8757, 0.0383, 0.0312], ["O", 0.3861, 0.3743, 0.0426], ["O", 0.5153, 0.5332, 0.9162], ["O", 0.9856, 0.5851, 0.1706], ["Sc", 0.528, 0.8264, 0.3218], ["O", 0.0763, 0.6066, 0.9706], ["O", 0.0313, 0.8856, 0.6683], ["O", 0.6129, 0.3714, 0.9996], ["O", 0.8052, 0.3573, 0.1206], ["Si", 0.3564, 0.2135, 0.8172], ["Si", 0.2999, 0.9203, 0.3908], ["O", 0.8367, 0.794, 0.5676], ["O", 0.1054, 0.8063, 0.8641], ["Si", 0.9748, 0.506, 0.3956], ["O", 0.5031, 0.1763, 0.5821], ["O", 0.585, 0.6577, 0.3244], ["O", 0.0184, 0.2638, 0.8736], ["O", 0.282, 0.7277, 0.6446], ["Sc", 0.7541, 0.4845, 0.0156], ["Sc", 0.9475, 0.7382, 0.932], ["O", 0.2169, 0.6165, 0.169], ["Sc", 0.6206, 0.2941, 0.1548], ["O", 0.6843, 0.9173, 0.9798], ["O", 0.3499, 0.1362, 0.1079], ["Si", 0.3765, 0.2384, 0.564], ["O", 0.4684, 0.6328, 0.5261], ["O", 0.9627, 0.205, 0.1932], ["O", 0.2678, 0.9347, 0.5248], ["O", 0.4614, 0.6109, 0.1392], ["O", 0.5769, 0.1551, 0.0591], ["O", 0.0973, 0.1351, 0.0401], ["O", 0.2339, 0.2193, 0.8952], ["O", 0.2517, 0.9372, 0.7448], ["Si", 0.4848, 0.4021, 0.9451], ["Si", 0.5807, 0.5786, 0.206], ["Si", 0.6314, 0.2297, 0.5515], ["Si", 0.5597, 0.862, 0.0264], ["O", 0.9109, 0.7753, 0.0994], ["O", 0.9054, 0.6208, 0.3601], ["Sc", 0.7477, 0.7004, 0.4314], ["Si", 0.0468, 0.4036, 0.615], ["O", 0.6195, 0.342, 0.4731], ["Sc", 0.2232, 0.6509, 0.3357], ["O", 0.6512, 0.8551, 0.4356], ["Sc", 0.2363, 0.275, 0.0878], ["O", 0.8018, 0.6203, 0.9204], ["O", 0.1268, 0.4844, 0.6997], ["O", 0.7331, 0.016, 0.2776], ["Sc", 0.1513, 0.6225, 0.8061], ["Si", 0.886, 0.8712, 0.6779], ["O", 0.7179, 0.2754, 0.6507], ["Si", 0.8937, 0.2906, 0.8062], ["O", 0.3083, 0.629, 0.8823], ["O", 0.8158, 0.7831, 0.2801], ["O", 0.0525, 0.7823, 0.2901], ["O", 0.7517, 0.5357, 0.7035], ["O", 0.9308, 0.3911, 0.322], ["O", 0.6922, 0.1241, 0.4677], ["O", 0.4371, 0.3308, 0.8314], ["Si", 0.4542, 0.0922, 0.0204], ["O", 0.8552, 0.4185, 0.8629], ["O", 0.5488, 0.1777, 0.2874], ["O", 0.9407, 0.3283, 0.6789], ["Si", 0.1038, 0.5564, 0.095], ["Si", 0.8454, 0.5529, 0.8035], ["Sc", 0.3492, 0.4893, 0.1787], ["O", 0.0025, 0.9835, 0.1966], ["O", 0.1838, 0.9681, 0.3259], ["O", 0.8168, 0.9922, 0.6599], ["Si", 0.9801, 0.0894, 0.1137], ["O", 0.6962, 0.5454, 0.475], ["O", 0.4165, 0.9856, 0.3423], ["O", 0.1163, 0.5217, 0.389], ["O", 0.4914, 0.6627, 0.7484], ["Si", 0.0441, 0.9251, 0.3167]]}, "run_times": ["r²SCAN and HSE06 on the channel's crystal in our DFT code (8 atoms): 26 s on 16 vCPUs (Intel Xeon).", "melt, quench and vibrations of the glass with PET-MAD, 6 runs (112 atoms): 978 to 3,005 s each on 4 vCPUs (AMD EPYC, Intel Xeon).", "r²SCAN relaxation of the glass in our DFT code, 6 runs (112 atoms): 117 to 459 s each on 16 vCPUs (AMD EPYC).", "levels of the glass in our DFT code, once with HSE06 and twice with dielectric-dependent PBE0, 6 runs (112 atoms): 226 to 379 s each on 16 vCPUs (AMD EPYC, Intel Xeon).", "melt and quench of the insulator on the channel with PET-MAD, 10 runs (230 atoms): 698 to 2,153 s each on 16 vCPUs (AMD EPYC, Intel Xeon).", "r²SCAN relaxation of the stack in our DFT code, 10 runs (230 atoms): 158 to 344 s each on 16 vCPUs (AMD EPYC, Intel Xeon)."]}